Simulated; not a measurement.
{"formula": "Ta6WFe5", "space_group": "Cmmm", "property": "plasma frequency and Fermi velocity", "method": {"name": "r²SCAN", "program": "The DFT code and BoltzTraP2 26.3.1", "known_error": "In our tests on 28 metals, its plasma frequencies missed the measured ones by 13% in the median and were mostly too high, most of all in the magnets Fe and FeSn, at 1.7 and 2.6 times the measured."}, "notes": ["The sums over the Fermi surface are at 300 K, without spin–orbit coupling. The plasma frequency is Drude's, unscreened. All electrons are taken to have one mean free path λ, which isn't calculated. Correlations that make electrons heavier are left out.", "These are the figures of the magnetic order that is given, and can change much with that order.", "The remaining notes are on the crystal's structure and ground state.", "r²SCAN puts the magnetic metals Cr, Fe and Co too low in energy beside many of their compounds, so one that has been made can seem unstable, most of all where that element is among its competing phases.", "r²SCAN can give a metal moments that are too large, or that the real one lacks, and can choose the wrong order."], "caution": "Some of these results are doubtful; see the notes after them.", "values": {"plasma_frequency_eV": 3.61, "rms_fermi_velocity_1e5_m_per_s": 3.36, "resistivity_times_mean_free_path_1e-16_ohm_m2": 14.2, "lowest_plasma_frequency_eV": 3.46, "highest_plasma_frequency_eV": 3.73, "resistivity_times_mean_free_path_along_best_axis_1e-16_ohm_m2": 13.6, "resistivity_times_mean_free_path_along_worst_axis_1e-16_ohm_m2": 15.3, "spin_polarisation_of_current_percent": 24}, "structure": {"cell": {"a": 4.383, "b": 13.113, "c": 6.187}, "sites": [["Ta", "4k", 0, 0, 0.2561], ["Ta", "8n", 0, 0.3309, 0.2526], ["W", "2b", 0.5, 0, 0], ["Fe", "2c", 0.5, 0, 0.5], ["Fe", "4i", 0, 0.1685, 0], ["Fe", "4j", 0, 0.1675, 0.5]], "relaxed_in": "r²SCAN", "starting_structure": "a calculated one from the Alexandria database"}, "ground_state": {"method": "r²SCAN", "program": "dft", "energy_above_hull_meV_per_atom": 68, "magnetic_order": "ferromagnetic"}, "notes_on_the_results": {"notes": ["The plasma frequency is 3.73 eV along c, 3.64 along a and 3.46 along b, with a root mean square of 3.61.", "The resistivity times λ is 13.6 × 10⁻¹⁶ Ω m² along c, 13.8 along a and 15.3 along b, with a harmonic mean of 14.2.", "The mean plasma frequency is 2.85 eV for the majority spin and 2.22 eV for the minority spin, which add in squares. In these sums the two spins have 0.45 and 0.21 states per eV and atom, with root-mean-square velocities of 3.21 and 3.65 × 10⁵ m/s. With one relaxation time, the current's spin polarisation is 24%, in favour of the majority spin.", "A check of the slopes at some points suggests that the interpolation makes the plasma frequency about 5% too low."]}, "run_times": {"this_property": ["r²SCAN single point with band energies, 41 runs (12 atoms, 480 k-points, spin-polarised): from 31 s (bands at 88 k-points) to 93 s (bands at 320 k-points) on 16 vCPUs (Intel Xeon), summing to 43 min.", "BoltzTraP2, band interpolation and Boltzmann transport, 4 runs (12 atoms): from 6 s (17 bands, 88 irreducible k-points) to 15 s (18 bands, 1,296 irreducible k-points) on 4 vCPUs (AMD EPYC), summing to 35 s.", "BoltzTraP2, band interpolation and Boltzmann transport, 2 runs (12 atoms, 18 bands): 62 s (3,531 irreducible k-points) and 5.8 min (9,936 irreducible k-points) on 32 vCPUs.", "Together these used 15 vCPU-hours."]}}